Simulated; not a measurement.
{"what": "Decomposition of RuOF in the gas", "formula": "RuOF", "about": "The first step by which one uncharged molecule falls into two, in the gas, which competes with atomic layer deposition. Routes of several steps, chains of radicals, reactions between molecules and those on surfaces weren't searched, and any of them can be far faster. The molecule is a precursor, a co-reactant or a possible by-product of a cycle that deposits a conductor, and may never have been made. Formulas show which atoms are joined, and no multiple bonds.", "method": {"program": "The DFT code, in Gaussian basis sets, with all electrons and scalar relativity (X2C), but for the values that are marked as in plane waves.", "search": "The learned potential OrbMol-v2 searched each species' shapes, conformers and spins. It also ranked the breaking of every bond outside a ring, and the usual eliminations, in which an atom or group moves through a ring of up to six to another that then leaves. It sought the saddles of up to six with low products. DFT followed the loss of each ligand from a metal, and what the potential found likeliest of the rest. Retro-ene steps, those that break two bonds of a ring, and most within one alkyl group weren't searched.", "structures": "The lowest few forms of each low spin, and the saddles, were relaxed in PBE0-D3(BJ), which also gave the harmonic vibrations. That used x2c-TZVPPall on C and H, and the energies' basis on other atoms.", "energies": "Single points on those structures, each with a search for lower electronic states, in x2c-TZVPPall (quadruple zeta from K on) with added diffuse functions, and with no counterpoise correction. Open shells are unrestricted, and so is a singlet where that lowers it. Each species has the spin that is lowest in ωB97M-V, which is the main method, and a saddle has the molecule's. ωB97M(2) is a double hybrid, which can fail badly for a partly filled d shell.", "CCSD(T)": "On restricted Hartree–Fock orbitals, in x2c-TZVPPall, plus MP2's change on going to x2c-QZVPPall with added diffuse functions. Hf to Hg instead have cc-pwCVTZ-PP and cc-pwCVQZ-PP, with core potentials. The valence is correlated, with any shells just under it. It isn't extrapolated to a complete basis.", "plane_waves": "Four functionals that are used on metals' surfaces are shown for comparison, and enter no rate. They are PAW single points on the same structures and spins, with 10 Å or more between periodic images, and cutoffs centred on 510 or 570 eV. RPBE has no dispersion, and optB88-vdW is close kin to rev-vdW-DF2, so their agreement shows little.", "thermal_terms": "An ideal gas of rigid rotors with unscaled harmonic vibrations, in one conformer. The entropy of modes under about 100 cm⁻¹ is damped by Grimme's formula. All the methods share these terms, and the spin–orbit shift.", "charges_and_bond_orders": "Intrinsic charges come from the DFT code's own form of intrinsic atomic orbitals, and bond orders are Wiberg–Mayer indices in similar orbitals.", "rates": "A channel with a saddle has transition-state theory's rate, with no tunnelling. One without is a rough ceiling, as no path was calculated: the equilibrium constant, times the rate at which its products would rejoin at every collision of hard spheres 5 Å across. That ceiling and kT/h cap every channel. A barrier to rejoining, a change of spin or the need to line up can make the real rate lower by powers of ten. Each is then slowed to 100 Pa of N2 by Lindemann and Hinshelwood's formula, with strong collisions and harmonic states. They're forward rates alone, and an error of 10 kJ/mol changes one 8-fold at 300 °C. The shared entropies' error can be tenfold too, and isn't in the spread."}, "check_against_measurements": "On 30 measured transition metals' bond enthalpies (nearly all to F, Cl or methyl, and none of them to Zr or Hf), ωB97M-V is off by a mean of 18 kJ/mol (4.8%), and passes the marks that were set beforehand. Those had too few cases like this molecule's fastest channel to check it. Against 5 measured rates of silanes' and aluminium alkyls' eliminations at high pressure, the rates were off by a mean factor of 18.1 in ωB97M-V, 19.8 in PBE0-D3(BJ) and 86.0 in r²SCAN-D4. As free-energy barriers, in ωB97M-V, 8 differences between them of over 0.2 eV (0.68 on average) were 29% off, and 100% had the right sign. So ωB97M-V missed our pass mark (tenfold, with differences under 50% off and 85% right in sign). No transition metal's rate was checked, nor the slowing at low pressure.", "searched": {"starts_of_the_molecule": 22, "channels_ranked_by_the_learned_potential": 2, "saddles_sought": 0, "saddles_that_it_found": 0}, "doubts": ["RuO has a degenerate ground state, whose spin–orbit lowering (about 12 kJ/mol to first order) is treated only roughly, and may be off by half or more. Every method shares that error.", "RuF has a degenerate ground state, whose spin–orbit lowering (about 17 kJ/mol to first order) is treated only roughly, and may be off by half or more. Every method shares that error.", "Some of these results are doubtful; see the notes after them."], "channels": [{"reaction": "RuOF → RuO + F", "how": "a ligand leaves the metal", "products_less_the_molecule": {"enthalpy_at_298_K_kJ_per_mol": {"ωB97M-V": 468.7, "PBE0-D3(BJ)": 431.8, "r²SCAN-D4": 439.5, "ωB97M(2)": 490.5, "CCSD(T)": 466.3}, "agreement": "They agree on its sign, and span 59 kJ/mol, or 13% of ωB97M-V's.", "the_same_in_plane_waves": {"rev-vdW-DF2": 513.3, "r²SCAN+rVV10": 443.1, "optB88-vdW": 503.1, "RPBE": 459.6}, "spin–orbit_shift_within_those_kJ_per_mol (self-consistent two-component PBE0's)": -1.6, "PBE0-D3(BJ)_entropy_at_298_K_and_1_bar_J_per_mol_K": 116}, "spin": "Reaching the products' lowest spins needs a change of spin, whose crossing wasn't calculated.", "ceiling_on_the_forward_rate_at_300_°C": {"log10_per_s_in_100_Pa_of_N2": {"ωB97M-V": -32.6, "PBE0-D3(BJ)": -29.4, "r²SCAN-D4": -30.0, "ωB97M(2)": -34.6, "CCSD(T)": -32.4}, "in_ωB97M-V": {"at_high_pressure": {"log10_per_s": -26.6, "Arrhenius_energy_kJ_per_mol": 470, "log10_of_the_prefactor_per_s": 16.2}, "log10_of_the_share_of_10_Pa_of_this_reactant_that_this_step_alone_would_split_at_equilibrium": -16.3}}}, {"reaction": "RuOF → RuF + O", "how": "a ligand leaves the metal", "products_less_the_molecule": {"enthalpy_at_298_K_kJ_per_mol": {"ωB97M-V": 493.5, "PBE0-D3(BJ)": 492.0, "r²SCAN-D4": 536.5, "ωB97M(2)": 561.2, "CCSD(T)": 537.2}, "agreement": "They agree on its sign, and span 69 kJ/mol, or 14% of ωB97M-V's.", "the_same_in_plane_waves": {"rev-vdW-DF2": 621.1, "r²SCAN+rVV10": 540.9, "optB88-vdW": 603.5, "RPBE": 561.7}, "spin–orbit_shift_within_those_kJ_per_mol (self-consistent two-component PBE0's)": -2.0, "PBE0-D3(BJ)_entropy_at_298_K_and_1_bar_J_per_mol_K": 121}, "ceiling_on_the_forward_rate_at_300_°C": {"log10_per_s_in_100_Pa_of_N2": {"ωB97M-V": -34.9, "PBE0-D3(BJ)": -34.7, "r²SCAN-D4": -38.7, "ωB97M(2)": -40.9, "CCSD(T)": -38.8}, "in_ωB97M-V": {"at_high_pressure": {"log10_per_s": -28.6, "Arrhenius_energy_kJ_per_mol": 495, "log10_of_the_prefactor_per_s": 16.5}, "log10_of_the_share_of_10_Pa_of_this_reactant_that_this_step_alone_would_split_at_equilibrium": -17.3}}}], "these_channels_together": {"conditions": "10 Pa of the vapour in 100 Pa of N2. In ωB97M-V at 300 °C the fastest is RuOF → RuO + F, which has only a ceiling. It's for single molecules, with no oligomer counted.", "fastest_of_them_at_300_°C": "the same in every method", "log10_of_the_ceiling_on_the_forward_rate_per_s": {"100 °C": {"ωB97M-V": -55.2, "PBE0-D3(BJ)": -50.1, "r²SCAN-D4": -51.2, "ωB97M(2)": -58.2, "CCSD(T)": -54.9}, "200 °C": {"ωB97M-V": -41.5, "PBE0-D3(BJ)": -37.5, "r²SCAN-D4": -38.4, "ωB97M(2)": -43.9, "CCSD(T)": -41.3}, "300 °C": {"ωB97M-V": -32.6, "PBE0-D3(BJ)": -29.4, "r²SCAN-D4": -30.0, "ωB97M(2)": -34.6, "CCSD(T)": -32.4}, "400 °C": {"ωB97M-V": -26.4, "PBE0-D3(BJ)": -23.6, "r²SCAN-D4": -24.2, "ωB97M(2)": -28.1, "CCSD(T)": -26.2}}, "spread_across_methods_in_powers_of_ten": {"100 °C": 8.1, "200 °C": 6.4, "300 °C": 5.2, "400 °C": 4.4}, "°C_at_which_the_ceiling_on_the_forward_rate_reaches_0.01_per_s": {"ωB97M-V": "over 800", "PBE0-D3(BJ)": "over 800", "r²SCAN-D4": "over 800", "ωB97M(2)": "over 800", "CCSD(T)": "over 800"}, "°C_at_which_RuOF → RuO + F_alone_would_split_1%_of_10_Pa_of_its_reactant_at_equilibrium": {"ωB97M-V": "over 800", "PBE0-D3(BJ)": "over 800", "r²SCAN-D4": "over 800", "ωB97M(2)": "over 800", "CCSD(T)": "over 800"}}, "species": [{"species": "RuOF", "spin_in_ωB97M-V": "doublet", "spins_relaxed_in_DFT": ["doublet", "quartet", "sextet"], "other_low_spins'_electronic_energies_over_it_kJ_per_mol": {"quartet": {"ωB97M-V": 32.2, "PBE0-D3(BJ)": 9.2, "r²SCAN-D4": -3.8, "ωB97M(2)": 48.0}}, "in_PBE0-D3(BJ)": {"ligands": [{"ligand": "F", "count": 1, "distances_Å": {"Ru–F": [1.829]}, "summed_bond_order": 0.64, "intrinsic_charge_e": -0.54}, {"ligand": "O", "count": 1, "distances_Å": {"Ru–O": [1.612]}, "summed_bond_order": 2.16, "intrinsic_charge_e": -0.39}], "centre's_charge_e": {"intrinsic": 0.93, "Bader": 1.27}, "dipole_moment_D": 0.7, "highest_filled_level_eV": -6.85, "orbital_gap_eV": 3.08, "zero_point_energy_kJ_per_mol": 11.3, "entropy_at_298_K_J_per_mol_K": 280, "atoms_Å": "Ru 0.000 0.000 0.000; F 0.283 1.718 0.560; O -0.125 -1.248 -1.012"}}, {"species": "RuO", "spin_in_ωB97M-V": "quintet", "spins_relaxed_in_DFT": ["singlet", "triplet", "quintet", "septet"], "other_low_spins'_electronic_energies_over_it_kJ_per_mol": {"broken-symmetry triplet": {"ωB97M-V": 35.8, "PBE0-D3(BJ)": 54.4, "r²SCAN-D4": 56.5, "ωB97M(2)": 47.9}, "broken-symmetry singlet": {"ωB97M-V": 59.4, "PBE0-D3(BJ)": 76.8, "r²SCAN-D4": 76.0, "ωB97M(2)": 68.1}}, "in_PBE0-D3(BJ)": {"ligands": [{"ligand": "O", "count": 1, "distances_Å": {"Ru–O": [1.693]}, "summed_bond_order": 1.92, "intrinsic_charge_e": -0.6}], "centre's_charge_e": {"intrinsic": 0.6, "Bader": 0.71}, "atoms_Å": "Ru 0.000 0.000 0.000; O 0.516 0.983 1.278"}}, {"species": "F", "spin_in_ωB97M-V": "doublet"}, {"species": "RuF", "spin_in_ωB97M-V": "quartet", "spins_relaxed_in_DFT": ["doublet", "quartet", "sextet"], "other_low_spins'_electronic_energies_over_it_kJ_per_mol": {"sextet": {"ωB97M-V": 54.6, "PBE0-D3(BJ)": 28.4, "r²SCAN-D4": 16.1, "ωB97M(2)": 25.6}, "broken-symmetry doublet": {"ωB97M-V": 57.1, "PBE0-D3(BJ)": 59.4, "r²SCAN-D4": 55.8, "ωB97M(2)": 59.9}}, "in_PBE0-D3(BJ)": {"ligands": [{"ligand": "F", "count": 1, "distances_Å": {"Ru–F": [1.903]}, "summed_bond_order": 0.7, "intrinsic_charge_e": -0.62}], "centre's_charge_e": {"intrinsic": 0.62, "Bader": 0.67}, "atoms_Å": "Ru 0.000 0.000 0.000; F -1.197 -0.066 -1.478"}}, {"species": "O", "spin_in_ωB97M-V": "triplet", "other_low_spins'_electronic_energies_over_it_kJ_per_mol": {"broken-symmetry singlet": {"ωB97M-V": 85.8, "PBE0-D3(BJ)": 72.3, "r²SCAN-D4": 61.5, "ωB97M(2)": 87.5}}}], "relaxed_again_in_plane_waves": {"method": "From the same search, relaxed in rev-vdW-DF2 with the spin held, and with vibrations by finite differences. Its entropy is harmonic, at 1 bar, with softer modes raised to 50 cm⁻¹.", "species": [{"species": "RuOF", "in_rev-vdW-DF2": {"spin": "doublet", "entropy_at_298_K_J_per_mol_K": 281, "wavenumbers_cm⁻¹_(imaginary_as_negative)": "113 665 1031"}, "other_low_spins'_electronic_energies_over_it_kJ_per_mol": {"quartet": {"rev-vdW-DF2": 37.5, "r²SCAN+rVV10": -2.9, "optB88-vdW": 34.4, "RPBE": 21.9}}}]}, "notes_on_the_results": {"doubts": ["The fastest channel, RuOF → RuO + F, needs a change of spin, so its real rate may be lower by many powers of ten.", "ωB97M-V's energy of RuOF → RuF + O is 44 kJ/mol below CCSD(T)'s 543 (both electronic), so the main value is unsure.", "The DFT code warned of RuOF in CCSD(T) (reference not lowest), so that method's value is less sure.", "The methods disagree on the spin of RuOF: the quartet is lower in r²SCAN-D4. Every value is for the doublet.", "CCSD(T) is unsure for RuO, whose T1 diagnostic is 0.042."]}, "run_times": ["search over shapes, conformers and spins, with the learned potential OrbMol-v2, 3 runs (2 to 3 atoms): 10 to 15 s each on 4 vCPUs (AMD EPYC, Intel Xeon).", "rev-vdW-DF2 relaxations and vibrations in plane waves, in the DFT code (3 atoms): 989 s on 8 vCPUs (AMD EPYC).", "single points in four functionals in plane waves, in the DFT code, 7 runs (1 to 3 atoms): 52 to 578 s each on 8 vCPUs (AMD EPYC).", "PBE0-D3(BJ) relaxations and vibrations, in the DFT code, 5 runs (1 to 3 atoms): 5 to 681 s each on 4 vCPUs (AMD EPYC).", "single points in four functionals, with PBE0's charges and bond orders, in the DFT code, 11 runs (1 to 3 atoms): 4 to 146 s each on 4 vCPUs (AMD EPYC).", "survey of the ways to fall apart, with the learned potential OrbMol-v2 (3 atoms): 19 s on 4 vCPUs (AMD EPYC).", "PBE0 single points without and with spin–orbit coupling, in the DFT code, 5 runs (1 to 3 atoms): 4 to 37 s each on 4 vCPUs (AMD EPYC).", "CCSD(T) in a triple-zeta basis, and MP2 in a quadruple-zeta one, in the DFT code, 6 runs (1 to 3 atoms): 3 to 288 s each on 4 vCPUs (AMD EPYC, Intel Xeon)."]}